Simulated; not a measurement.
{"formula": "Rb3Y2AcSe6", "space_group": "C2/m", "property": "electric field gradients and quadrupole couplings", "method": {"name": "r²SCAN+rVV10", "program": "dft", "known_error": "In our tests on 74 crystals, 83 quadrupole couplings of various elements lay typically 10% from the measured ones, and within 25% four times in five, though small ones can be far off."}, "notes": ["The gradients are for atoms at rest. Vzz is the tensor's principal value of largest size. A coupling is the size of eQVzz/h, for the isotope's tabulated quadrupole moment Q (Stone, IAEA, INDC(NDS)-0833, 2021). A site's number counts its element's sites in the structure's order.", "We haven't compared a gradient at Ac with measurement, so the known error doesn't cover it.", "The values leave out spin–orbit coupling.", "The remaining notes are on the crystal's structure and ground state.", "The gap in r²SCAN+rVV10 is typically 20 to 30% too narrow, by our tests.", "With spin–orbit coupling a gap in r²SCAN+rVV10 is usually too narrow, so it needn't be nearer the real one than the gap without."], "structure": {"cell": {"a": 7.499, "b": 12.99, "c": 8.294, "beta": 107.61}, "sites": [["Rb", "2a", 0, 0, 0], ["Rb", "4g", 0, 0.3372, 0], ["Y", "4h", 0, 0.167, 0.5], ["Ac", "2d", 0, 0.5, 0.5], ["Se", "4i", 0.2147, 0, 0.7007], ["Se", "8j", 0.2437, 0.3237, 0.7019]], "relaxed_in": "r²SCAN+rVV10", "starting_structure": "a calculated one from the Alexandria database"}, "values": {"sites": {"Rb1": {"Vzz_1e21_V_per_m2": -5.14, "asymmetry": 0.08, "Vzz_axis": "along c", "isotope": "87Rb", "quadrupole_coupling_size_MHz": 16.6, "highest_NQR_line_MHz": 8.31}, "Rb2": {"Vzz_1e21_V_per_m2": -4.69, "asymmetry": 0.08, "Vzz_axis": "at 42° to its shortest bond (to Se)", "isotope": "87Rb", "quadrupole_coupling_size_MHz": 15.1, "highest_NQR_line_MHz": 7.57}, "Y": {"Vzz_1e21_V_per_m2": 1.18, "asymmetry": 0.07}, "Ac": {"Vzz_1e21_V_per_m2": 14.4, "asymmetry": 0.03}, "Se1": {"Vzz_1e21_V_per_m2": -3.23, "asymmetry": 0.22}, "Se2": {"Vzz_1e21_V_per_m2": -3.19, "asymmetry": 0.21}}}, "ground_state": {"method": "r²SCAN+rVV10", "program": "dft", "energy_above_hull_meV_per_atom": 14, "magnetic_order": "none"}, "run_times": {"this_property": ["r²SCAN+rVV10 single point with electric field gradients (12 atoms, 100 k-points): 7 s on 16 vCPUs (AMD EPYC)."]}}